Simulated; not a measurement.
{"series": "Ions by the loss of X from SnFX3, in the gas", "what_changes": "the ligand X", "about": "These values are gathered from the members' own records, and the series may have further members that aren't given here. A pair of members is compared in the methods that have both. The methods disagree on it if two put it in opposite orders, each by more than any stated margin, and it's otherwise too close to tell if one is within that margin. Signs are counted likewise. A percentage is null where the mean size is within the margin. Agreement between methods doesn't show that they're right.", "quantities": [{"quantity": "the threshold at 0 K of dissociative attachment, with the electron on what is lost, in eV", "methods_and_checks": ["A threshold is the least energy that an electron has to bring for the parts at rest, with no barrier or resonance calculated, and a negative one means that the step gives out energy. Single points in PySCF, in a triple-zeta basis with diffuse functions (quadruple zeta for CCSD(T)), on ωB97X-D3(BJ) structures, with a shared spin–orbit shift and, unless the value is vertical, zero-point energy. A member may never have been made. Each ion has the lowest form that any start reached. Other isomers weren't searched for, and may lie lower. Thresholds of attachment aren't checked against measurements."], "members": [{"member": "e⁻ + SnH3F → SnH2F + H⁻ (X = H)", "ωB97M-V": 2.41, "PBE0-D3(BJ)": 2.47, "r²SCAN-D4": 2.37, "B2GP-PLYP-D3(BJ)": 2.6, "CCSD(T)": 2.49}, {"member": "e⁻ + SnMe3F → SnMe2F + CH3⁻ (X = Me)", "ωB97M-V": 2.92, "PBE0-D3(BJ)": 2.95, "r²SCAN-D4": 2.8, "B2GP-PLYP-D3(BJ)": 2.95, "CCSD(T)": 2.96}, {"member": "e⁻ + SnFCl3 → SnFCl2 + Cl⁻ (X = Cl)", "ωB97M-V": -0.02, "PBE0-D3(BJ)": -0.03, "r²SCAN-D4": -0.09, "B2GP-PLYP-D3(BJ)": -0.01, "CCSD(T)": 0.09}, {"member": "e⁻ + SnFBr3 → SnFBr2 + Br⁻ (X = Br)", "ωB97M-V": -0.32, "PBE0-D3(BJ)": -0.32, "r²SCAN-D4": -0.39, "B2GP-PLYP-D3(BJ)": -0.27, "CCSD(T)": -0.24}, {"member": "e⁻ + SnFI3 → SnFI2 + I⁻ (X = I)", "ωB97M-V": -0.68, "PBE0-D3(BJ)": -0.66, "r²SCAN-D4": -0.77, "B2GP-PLYP-D3(BJ)": -0.57, "CCSD(T)": -0.62}, {"member": "e⁻ + SnF(NH2)3 → SnF(NH2)2 + NH2⁻ (X = NH2, amido)", "ωB97M-V": 2.45, "PBE0-D3(BJ)": 2.41, "r²SCAN-D4": 2.24, "B2GP-PLYP-D3(BJ)": 2.42, "CCSD(T)": 2.47}, {"member": "e⁻ + SnF(OH)3 → SnF(OH)2 + OH⁻ (X = OH, hydroxo)", "ωB97M-V": 1.98, "PBE0-D3(BJ)": 1.96, "r²SCAN-D4": 1.89, "B2GP-PLYP-D3(BJ)": 1.95, "CCSD(T)": 2.06}], "agreement": {"margin": 0.05, "all methods": {"on_each_member's_sign": {"agree": 6, "disagree": 1}, "on_each_pair's_order": {"agree": 20, "disagree": 0, "too_close_to_tell": 1}}, "PBE0-D3(BJ) against ωB97M-V": {"on_each_member's_sign": {"agree": 6, "disagree": 0, "too_close_to_tell": 1}, "on_each_pair's_order": {"agree": 20, "disagree": 0, "too_close_to_tell": 1}, "mean_difference": 0.00571, "mean_absolute_difference_as_percent_of_the_mean_size": 1.7, "mean_absolute_difference_in_changes_between_members_as_percent_of_their_mean_size": 2.3}, "r²SCAN-D4 against ωB97M-V": {"on_each_member's_sign": {"agree": 6, "disagree": 0, "too_close_to_tell": 1}, "on_each_pair's_order": {"agree": 20, "disagree": 0, "too_close_to_tell": 1}, "mean_difference": -0.0986, "mean_absolute_difference_as_percent_of_the_mean_size": 6.4, "mean_absolute_difference_in_changes_between_members_as_percent_of_their_mean_size": 3.4}, "B2GP-PLYP-D3(BJ) against ωB97M-V": {"on_each_member's_sign": {"agree": 6, "disagree": 0, "too_close_to_tell": 1}, "on_each_pair's_order": {"agree": 20, "disagree": 0, "too_close_to_tell": 1}, "mean_difference": 0.0471, "mean_absolute_difference_as_percent_of_the_mean_size": 4.2, "mean_absolute_difference_in_changes_between_members_as_percent_of_their_mean_size": 5.2}, "CCSD(T) against ωB97M-V": {"on_each_member's_sign": {"agree": 6, "disagree": 0, "too_close_to_tell": 1}, "on_each_pair's_order": {"agree": 20, "disagree": 0, "too_close_to_tell": 1}, "mean_difference": 0.0671, "mean_absolute_difference_as_percent_of_the_mean_size": 4.4, "mean_absolute_difference_in_changes_between_members_as_percent_of_their_mean_size": 2.0}}}, {"quantity": "the threshold at 0 K of dissociative ionisation, in eV", "methods_and_checks": ["A threshold is the least energy that an electron has to bring for the parts at rest, with no barrier or resonance calculated, and a negative one means that the step gives out energy. Single points in PySCF, in a triple-zeta basis with diffuse functions (quadruple zeta for CCSD(T)), on ωB97X-D3(BJ) structures, with a shared spin–orbit shift and, unless the value is vertical, zero-point energy. A member may never have been made. Each ion has the lowest form that any start reached. Other isomers weren't searched for, and may lie lower. The check that follows covers only the members that are marked as within it. On 16 measured thresholds of dissociative ionisation (of halomethanes, three hydrides and three carbonyls), ωB97M-V is off by a mean of 0.25 eV (2.1%), which passes the limit of 3% that was set beforehand, as do its trends."], "members": [{"member": "e⁻ + SnH3F → SnH2F⁺ + H + 2 e⁻ (X = H)", "ωB97M-V": 11.21, "PBE0-D3(BJ)": 11.14, "r²SCAN-D4": 11.22, "B2GP-PLYP-D3(BJ)": 11.15, "CCSD(T)": 11.26}, {"member": "e⁻ + SnMe3F → SnMe2F⁺ + CH3 + 2 e⁻ (X = Me)", "ωB97M-V": 10.04, "PBE0-D3(BJ)": 9.93, "r²SCAN-D4": 9.81, "B2GP-PLYP-D3(BJ)": 9.95, "CCSD(T)": 10.09}, {"member": "e⁻ + SnFCl3 → SnFCl2⁺ + Cl + 2 e⁻ (X = Cl)", "ωB97M-V": 12.61, "PBE0-D3(BJ)": 12.56, "r²SCAN-D4": 12.63, "B2GP-PLYP-D3(BJ)": 12.56, "CCSD(T)": 12.62}, {"member": "e⁻ + SnFBr3 → SnFBr2⁺ + Br + 2 e⁻ (X = Br)", "ωB97M-V": 11.61, "PBE0-D3(BJ)": 11.65, "r²SCAN-D4": 11.71, "B2GP-PLYP-D3(BJ)": 11.64, "CCSD(T)": 11.67}, {"member": "e⁻ + SnFI3 → SnFI2⁺ + I + 2 e⁻ (X = I)", "ωB97M-V": 10.46, "PBE0-D3(BJ)": 10.52, "r²SCAN-D4": 10.51, "B2GP-PLYP-D3(BJ)": 10.5, "CCSD(T)": 10.45}, {"member": "e⁻ + SnF(NH2)3 → SnF(NH2)2⁺ + NH2 + 2 e⁻ (X = NH2, amido)", "ωB97M-V": 10.68, "PBE0-D3(BJ)": 10.55, "r²SCAN-D4": 10.51, "B2GP-PLYP-D3(BJ)": 10.64, "CCSD(T)": 10.74}, {"member": "e⁻ + SnF(OH)3 → SnF(OH)2⁺ + OH + 2 e⁻ (X = OH, hydroxo)", "ωB97M-V": 12.38, "PBE0-D3(BJ)": 12.24, "r²SCAN-D4": 12.28, "B2GP-PLYP-D3(BJ)": 12.37, "CCSD(T)": 12.49}], "agreement": {"margin": 0.05, "all methods": {"on_each_member's_sign": {"agree": 7, "disagree": 0}, "on_each_pair's_order": {"agree": 20, "disagree": 0, "too_close_to_tell": 1}}, "PBE0-D3(BJ) against ωB97M-V": {"on_each_member's_sign": {"agree": 7, "disagree": 0}, "on_each_pair's_order": {"agree": 20, "disagree": 0, "too_close_to_tell": 1}, "mean_difference": -0.0571, "mean_absolute_difference_as_percent_of_the_mean_size": 0.8, "mean_absolute_difference_in_changes_between_members_as_percent_of_their_mean_size": 8.0}, "r²SCAN-D4 against ωB97M-V": {"on_each_member's_sign": {"agree": 7, "disagree": 0}, "on_each_pair's_order": {"agree": 20, "disagree": 0, "too_close_to_tell": 1}, "mean_difference": -0.0457, "mean_absolute_difference_as_percent_of_the_mean_size": 0.9, "mean_absolute_difference_in_changes_between_members_as_percent_of_their_mean_size": 12.4}, "B2GP-PLYP-D3(BJ) against ωB97M-V": {"on_each_member's_sign": {"agree": 7, "disagree": 0}, "on_each_pair's_order": {"agree": 21, "disagree": 0}, "mean_difference": -0.0257, "mean_absolute_difference_as_percent_of_the_mean_size": 0.4, "mean_absolute_difference_in_changes_between_members_as_percent_of_their_mean_size": 4.9}, "CCSD(T) against ωB97M-V": {"on_each_member's_sign": {"agree": 7, "disagree": 0}, "on_each_pair's_order": {"agree": 21, "disagree": 0}, "mean_difference": 0.0471, "mean_absolute_difference_as_percent_of_the_mean_size": 0.4, "mean_absolute_difference_in_changes_between_members_as_percent_of_their_mean_size": 3.8}}}, {"quantity": "the threshold at 0 K of dissociative attachment, with the electron on what remains, in eV", "methods_and_checks": ["A threshold is the least energy that an electron has to bring for the parts at rest, with no barrier or resonance calculated, and a negative one means that the step gives out energy. Single points in PySCF, in a triple-zeta basis with diffuse functions (quadruple zeta for CCSD(T)), on ωB97X-D3(BJ) structures, with a shared spin–orbit shift and, unless the value is vertical, zero-point energy. A member may never have been made. Each ion has the lowest form that any start reached. Other isomers weren't searched for, and may lie lower. Thresholds of attachment aren't checked against measurements."], "members": [{"member": "e⁻ + SnH3F → SnH2F⁻ + H (X = H)", "ωB97M-V": 0.82, "PBE0-D3(BJ)": 0.77, "r²SCAN-D4": 0.77, "B2GP-PLYP-D3(BJ)": 0.78, "CCSD(T)": 0.83}, {"member": "e⁻ + SnMe3F → SnMe2F⁻ + CH3 (X = Me)", "ωB97M-V": 0.86, "PBE0-D3(BJ)": 0.86, "r²SCAN-D4": 0.65, "B2GP-PLYP-D3(BJ)": 0.79, "CCSD(T)": 0.84}, {"member": "e⁻ + SnFCl3 → SnFCl2⁻ + Cl (X = Cl)", "ωB97M-V": -0.54, "PBE0-D3(BJ)": -0.51, "r²SCAN-D4": -0.49, "B2GP-PLYP-D3(BJ)": -0.64, "CCSD(T)": -0.53}, {"member": "e⁻ + SnFBr3 → SnFBr2⁻ + Br (X = Br)", "ωB97M-V": -1.13, "PBE0-D3(BJ)": -1.0, "r²SCAN-D4": -0.98, "B2GP-PLYP-D3(BJ)": -1.11, "CCSD(T)": -1.07}, {"member": "e⁻ + SnFI3 → SnFI2⁻ + I (X = I)", "ωB97M-V": -1.71, "PBE0-D3(BJ)": -1.53, "r²SCAN-D4": -1.58, "B2GP-PLYP-D3(BJ)": -1.59, "CCSD(T)": -1.64}, {"member": "e⁻ + SnF(NH2)3 → SnF(NH2)2⁻ + NH2 (X = NH2, amido)", "ωB97M-V": 0.54, "PBE0-D3(BJ)": 0.52, "r²SCAN-D4": 0.39, "B2GP-PLYP-D3(BJ)": 0.48, "CCSD(T)": 0.56}, {"member": "e⁻ + SnF(OH)3 → SnF(OH)2⁻ + OH (X = OH, hydroxo)", "ωB97M-V": 0.34, "PBE0-D3(BJ)": 0.34, "r²SCAN-D4": 0.34, "B2GP-PLYP-D3(BJ)": 0.32, "CCSD(T)": 0.45}], "agreement": {"margin": 0.05, "all methods": {"on_each_member's_sign": {"agree": 7, "disagree": 0}, "on_each_pair's_order": {"agree": 19, "disagree": 1, "too_close_to_tell": 1}}, "PBE0-D3(BJ) against ωB97M-V": {"on_each_member's_sign": {"agree": 7, "disagree": 0}, "on_each_pair's_order": {"agree": 20, "disagree": 0, "too_close_to_tell": 1}, "mean_difference": 0.0386, "mean_absolute_difference_as_percent_of_the_mean_size": 6.9, "mean_absolute_difference_in_changes_between_members_as_percent_of_their_mean_size": 8.0}, "r²SCAN-D4 against ωB97M-V": {"on_each_member's_sign": {"agree": 7, "disagree": 0}, "on_each_pair's_order": {"agree": 19, "disagree": 0, "too_close_to_tell": 2}, "mean_difference": -0.0114, "mean_absolute_difference_as_percent_of_the_mean_size": 12.5, "mean_absolute_difference_in_changes_between_members_as_percent_of_their_mean_size": 13.7}, "B2GP-PLYP-D3(BJ) against ωB97M-V": {"on_each_member's_sign": {"agree": 7, "disagree": 0}, "on_each_pair's_order": {"agree": 20, "disagree": 0, "too_close_to_tell": 1}, "mean_difference": -0.0214, "mean_absolute_difference_as_percent_of_the_mean_size": 7.2, "mean_absolute_difference_in_changes_between_members_as_percent_of_their_mean_size": 6.9}, "CCSD(T) against ωB97M-V": {"on_each_member's_sign": {"agree": 7, "disagree": 0}, "on_each_pair's_order": {"agree": 20, "disagree": 0, "too_close_to_tell": 1}, "mean_difference": 0.0371, "mean_absolute_difference_as_percent_of_the_mean_size": 5.1, "mean_absolute_difference_in_changes_between_members_as_percent_of_their_mean_size": 4.4}}}]}